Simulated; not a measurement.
{"material": "NbGa₃ on 6H-SiC(000-1)", "family": "contacts to silicon carbide", "design": {"semiconductor": "6H-SiC", "face": "(000-1)", "contact": "NbGa3"}, "name": "NbGa₃ on 6H-SiC(000-1)", "semiconductor": "6H-SiC", "semiconductor_face": "(000-1)", "contact": "NbGa3", "contact_structure": "relaxed from COD 8107412", "contact_space_group": "I4/mmm", "spin": "none, so any magnetic order is left out", "terminating_element": null, "segregated_element": null, "method": "Periodic cells of alternating semiconductor and contact, each with two interfaces and its own orientation of the contact, which takes the strain. The learned potential PET-MAD chose each cell's endings and arrangement. Our DFT code then relaxed all but the semiconductor's middle in r²SCAN (PAW, 480 eV). A barrier joins r²SCAN's Fermi level to the bulk's HSE06 band edges through the electrostatic potential in that middle, with spin–orbit coupling in the valence edge. It is the named face's, and the interface energy is the mean of that face's and the opposite one's. The interface energy is against the bulk semiconductor and the strained contact, whose strain energy is the learned potential's, at the chemical potentials given, which are in the middle of any range that is left free, and against the pure element for any added atoms. That with no reservoir has each cell at the potentials that favour it least, of those that the two crystals allow. A relaxation has settled once its forces are under 0.12 eV/Å and the next step promises under 0.03 eV, or once they are under 0.35 eV/Å and two steps have gained under 0.03 eV.", "check_against_measurements": {"summary": "This method failed its comparison with measurements on such contacts. Against 8 published barriers of cleanly laid or reacted contacts on bare 6H-SiC, it was 0.39 eV off (root mean square), and 0.18 eV too high on average. Seven more, on oxygen-covered 3C-SiC, were 0.71 eV too low. Over all 15, the difference between two contacts was 0.51 eV off, which is worse than the 0.41 eV of predicting none, and had the right sign in only 12 of 23 pairs that differ by 0.2 eV or more. Most compounds, and interface energies, are unchecked. The calculated gaps are 0.11 to 0.14 eV under the measured ones in Hara's thesis (Kyoto University). So these values are this method's, and aren't known to be a real contact's.", "properties": {}}, "notes": ["on this polar face the barrier is rough, as the potential's slope in the semiconductor's middle is followed in a straight line to the face", "every interface is clean and at 0 K; the search lets the outer 3 to 4 Å of each crystal mix, which for a reactive metal can take up most or all of the contact, as that may be only 11 Å thick", "the search is short and can miss the lowest arrangement, and the barriers have no image lowering or band bending", "the k-mesh is shifted to leave out the zone's centre, so states at a band's very edge aren't sampled; a negative barrier means that the Fermi level lies in the band, and its size is rough", "VASP supplied the band edges' small steps from the k-mesh to the true extrema, and the spin–orbit shift", "the search could add or remove outer atoms, so the element that meets the contact needn't be the one that usually ends this face"], "electron_barrier_eV": 1.67, "hole_barrier_eV": 1.23, "hse06_band_gap_eV": 2.91, "interface_energy_J_per_m2": 1.54, "interface_energy_with_no_reservoir_J_per_m2": 1.67, "values_are": "means over the cells", "cells_without_a_result": 0, "barrier_standard_error_eV": 0.19, "barrier_standard_error_is": "from the 0.27 eV by which such a contact's cells usually scatter", "chemical_potentials_against_the_elements_eV": {"Si": -0.36, "C": -0.36, "Nb": -0.69, "Ga": -0.23}, "cells": [{"contact_face": "(001)", "contact_strains_percent": [-0.6, -4.3], "area_angstrom2": 41.0, "formula": "C45Ga31Nb9Si45", "electron_barrier_eV": 1.52, "hole_barrier_eV": 1.39, "interface_energy_J_per_m2": 1.39, "rough_electron_barrier_at_the_opposite_face_eV": 0.92, "k_mesh": [6, 4, 1], "largest_force_eV_per_angstrom": 0.117, "relaxation_settled": true, "thickest_mixed_layer_angstrom": 0.0, "contact_atoms": 40, "contact_atoms_over_3.6_angstrom_from_the_semiconductors": 30, "structure_from_the_learned_potential": {"lattice_angstrom": [[4.615, 2.664, 0.0], [-6.153, 5.329, 0.0], [-3.286, 2.402, 38.358]], "species": ["Nb", "Nb", "Ga", "Ga", "Ga", "Nb", "Ga", "Ga", "Ga", "Ga", "Ga", "Si", "Si", "Si", "Si", "Si", "C", "C", "C", "C", "C", "Si", "Si", "Si", "Si", "Si", "C", "C", "C", "C", "C", "Si", "Si", "Si", "Si", "Si", "C", "C", "C", "C", "C", "Si", "Si", "Si", "Si", "Si", "C", "C", "C", "C", "C", "Si", "Si", "Si", "Si", "Si", "C", "C", "C", "C", "C", "Si", "Si", "Si", "Si", "Si", "C", "C", "C", "C", "C", "Si", "Si", "Si", "Si", "Si", "C", "C", "C", "C", "C", "Si", "Si", "Si", "Si", "Si", "C", "C", "C", "C", "C", "Si", "Si", "Si", "Si", "Si", "C", "C", "C", "C", "C", "Ga", "Ga", "Ga", "Ga", "Ga", "Nb", "Nb", "Nb", "Ga", "Ga", "Ga", "Ga", "Ga", "Ga", "Ga", "Ga", "Ga", "Ga", "Ga", "Ga", "Nb", "Nb", "Nb", "Ga", "Ga", "Ga", "Ga", "Ga", "Ga"], "cartesian_positions_angstrom": [[-1.441, 1.315, -15.096], [-0.234, 5.051, -15.094], [-2.51, 3.674, -14.762], [0.821, 2.726, -14.735], [-1.65, 7.134, -14.56], [-3.984, 5.842, -15.078], [1.588, 4.535, -12.873], [-0.016, 1.272, -12.799], [-1.421, 4.754, -12.758], [2.651, 1.964, -12.795], [-4.306, 4.329, -12.815], [1.546, 4.453, -10.406], [0.004, 1.739, -10.39], [-1.546, 4.46, -10.368], [3.054, 1.794, -10.377], [-4.599, 4.431, -10.382], [0.003, 3.543, -9.804], [-4.612, 6.204, -9.752], [3.068, 3.56, -9.756], [-1.545, 6.24, -9.767], [-3.066, 3.552, -9.754], [0.002, 3.55, -7.882], [3.076, 3.557, -7.862], [-4.613, 6.215, -7.859], [-3.074, 3.553, -7.863], [-1.541, 6.225, -7.865], [1.537, 2.666, -7.255], [-0.001, 5.327, -7.262], [-1.534, 2.668, -7.252], [-0.001, 0.003, -7.246], [-3.074, 5.33, -7.248], [-3.075, 5.329, -5.348], [-1.536, 2.666, -5.35], [0.001, 5.328, -5.354], [0.002, 0.001, -5.347], [1.538, 2.667, -5.351], [1.54, 0.89, -4.722], [-3.076, 3.551, -4.724], [-1.536, 6.216, -4.722], [3.078, 3.553, -4.722], [0.0, 3.554, -4.722], [1.538, 0.888, -2.831], [-3.077, 3.553, -2.831], [-1.538, 6.217, -2.831], [3.077, 3.553, -2.831], [0.0, 3.553, -2.831], [0.0, 1.776, -2.204], [-4.615, 4.441, -2.204], [-3.077, 7.105, -2.204], [1.538, 4.441, -2.204], [-1.538, 4.441, -2.204], [0.0, 1.776, -0.317], [-4.615, 4.441, -0.317], [-3.077, 7.105, -0.317], [1.538, 4.441, -0.317], [-1.538, 4.441, -0.317], [-3.077, 5.329, 0.307], [-1.538, 2.664, 0.307], [0.0, 5.329, 0.307], [0.0, 0.0, 0.307], [1.538, 2.664, 0.307], [-3.077, 5.329, 2.2], [-1.538, 2.664, 2.2], [0.0, 5.329, 2.2], [0.0, 0.0, 2.2], [1.538, 2.664, 2.2], [0.0, 1.776, 2.831], [-4.615, 4.441, 2.831], [-3.077, 7.105, 2.831], [1.538, 4.441, 2.831], [-1.538, 4.441, 2.831], [-0.0, 1.775, 4.722], [-4.616, 4.438, 4.72], [-3.078, 7.102, 4.72], [1.538, 4.439, 4.72], [-1.538, 4.44, 4.722], [1.538, 0.885, 5.348], [-3.079, 3.551, 5.345], [-1.54, 6.216, 5.35], [3.076, 3.548, 5.345], [0.001, 3.552, 5.351], [-1.54, 6.216, 7.241], [-3.082, 3.55, 7.233], [1.541, 0.882, 7.24], [3.076, 3.544, 7.234], [0.002, 3.55, 7.243], [-3.074, 5.322, 7.868], [0.0, -0.0, 7.867], [-1.544, 2.657, 7.844], [-0.004, 5.331, 7.871], [1.541, 2.654, 7.872], [-3.067, 5.319, 9.767], [-1.553, 2.652, 9.723], [4.615, 2.672, 9.766], [-0.005, 5.342, 9.773], [1.55, 2.646, 9.774], [-3.067, 3.538, 10.366], [-1.549, 6.231, 10.385], [-0.008, 3.544, 10.31], [-4.605, 6.192, 10.39], [3.072, 3.561, 10.365], [-0.177, 3.445, 12.232], [-1.609, 6.572, 12.379], [-3.038, 3.443, 12.38], [-4.345, 5.964, 12.386], [3.023, 3.621, 12.381], [0.009, 6.532, 14.542], [2.61, 2.045, 14.541], [-1.177, 2.855, 14.53], [1.14, 4.188, 14.216], [0.271, 0.766, 14.489], [-2.267, 5.147, 14.45], [0.726, 2.485, 16.694], [-1.81, 6.936, 16.732], [-2.88, 3.35, 16.726], [3.016, 3.802, 16.733], [-4.114, 5.601, 16.731], [-0.558, 4.692, 16.69], [-1.078, 2.913, 18.956], [2.531, 2.037, 18.98], [-0.041, 6.471, 18.97], [-2.35, 5.138, 18.904], [1.223, 4.242, 18.893], [0.23, 0.711, 18.909], [-0.584, 4.674, 21.13], [3.052, 3.829, 21.119], [-4.134, 5.59, 21.165], [-2.894, 3.344, 21.146], [0.747, 2.493, 21.168], [-1.823, 6.924, 21.109]]}, "structure_relaxed_in_r2scan": {"lattice_angstrom": [[4.615, 2.664, 0.0], [-6.153, 5.329, 0.0], [-3.303, 2.359, 38.381]], "species": ["Nb", "Nb", "Ga", "Ga", "Ga", "Nb", "Ga", "Ga", "Ga", "Ga", "Ga", "Si", "Si", "Si", "Si", "Si", "C", "C", "C", "C", "C", "Si", "Si", "Si", "Si", "Si", "C", "C", "C", "C", "C", "Si", "Si", "Si", "Si", "Si", "C", "C", "C", "C", "C", "Si", "Si", "Si", "Si", "Si", "C", "C", "C", "C", "C", "Si", "Si", "Si", "Si", "Si", "C", "C", "C", "C", "C", "Si", "Si", "Si", "Si", "Si", "C", "C", "C", "C", "C", "Si", "Si", "Si", "Si", "Si", "C", "C", "C", "C", "C", "Si", "Si", "Si", "Si", "Si", "C", "C", "C", "C", "C", "Si", "Si", "Si", "Si", "Si", "C", "C", "C", "C", "C", "Ga", "Ga", "Ga", "Ga", "Ga", "Nb", "Nb", "Nb", "Ga", "Ga", "Ga", "Ga", "Ga", "Ga", "Ga", "Ga", "Ga", "Ga", "Ga", "Ga", "Nb", "Nb", "Nb", "Ga", "Ga", "Ga", "Ga", "Ga", "Ga"], "cartesian_positions_angstrom": [[-1.452, 1.363, -15.074], [-0.312, 5.026, -15.098], [-2.603, 3.676, -14.732], [0.82, 2.754, -14.714], [-1.676, 7.154, -14.643], [-4.006, 5.865, -15.076], [1.56, 4.547, -12.849], [-0.036, 1.276, -12.793], [-1.373, 4.724, -12.746], [2.669, 1.957, -12.802], [-4.364, 4.352, -12.815], [1.539, 4.449, -10.404], [0.003, 1.744, -10.389], [-1.554, 4.447, -10.368], [3.054, 1.796, -10.383], [-4.611, 4.43, -10.391], [0.0, 3.541, -9.789], [-4.613, 6.206, -9.751], [3.068, 3.56, -9.748], [-1.552, 6.231, -9.765], [-3.08, 3.55, -9.748], [-0.001, 3.545, -7.878], [3.073, 3.556, -7.862], [-4.616, 6.214, -7.862], [-3.078, 3.551, -7.862], [-1.547, 6.226, -7.867], [1.536, 2.663, -7.247], [-0.007, 5.326, -7.26], [-1.539, 2.666, -7.244], [-0.003, 0.003, -7.24], [-3.078, 5.328, -7.244], [-3.075, 5.329, -5.348], [-1.539, 2.665, -5.348], [-0.002, 5.326, -5.356], [-0.003, 0.001, -5.346], [1.536, 2.663, -5.349], [1.538, 0.887, -4.721], [-3.08, 3.552, -4.723], [-1.536, 6.217, -4.722], [3.073, 3.553, -4.72], [-0.001, 3.553, -4.721], [1.538, 0.888, -2.831], [-3.077, 3.553, -2.831], [-1.538, 6.217, -2.831], [3.077, 3.553, -2.831], [0.0, 3.553, -2.831], [0.0, 1.776, -2.204], [-4.615, 4.441, -2.204], [-3.077, 7.105, -2.204], [1.538, 4.441, -2.204], [-1.538, 4.441, -2.204], [0.0, 1.776, -0.317], [-4.615, 4.441, -0.317], [-3.077, 7.105, -0.317], [1.538, 4.441, -0.317], [-1.538, 4.441, -0.317], [-3.077, 5.329, 0.307], [-1.538, 2.664, 0.307], [0.0, 5.329, 0.307], [0.0, 0.0, 0.307], [1.538, 2.664, 0.307], [-3.077, 5.329, 2.2], [-1.538, 2.664, 2.2], [0.0, 5.329, 2.2], [0.0, 0.0, 2.2], [1.538, 2.664, 2.2], [0.0, 1.776, 2.831], [-4.615, 4.441, 2.831], [-3.077, 7.105, 2.831], [1.538, 4.441, 2.831], [-1.538, 4.441, 2.831], [-0.002, 1.774, 4.722], [-4.618, 4.441, 4.721], [-3.077, 7.103, 4.72], [1.536, 4.441, 4.72], [-1.539, 4.44, 4.722], [1.538, 0.888, 5.349], [-3.08, 3.553, 5.344], [-1.54, 6.216, 5.349], [3.073, 3.55, 5.344], [0.0, 3.551, 5.346], [-1.54, 6.217, 7.241], [-3.082, 3.552, 7.232], [1.537, 0.884, 7.241], [3.073, 3.548, 7.232], [-0.003, 3.55, 7.238], [-3.074, 5.324, 7.864], [-0.004, 0.004, 7.864], [-1.546, 2.66, 7.843], [-0.003, 5.328, 7.866], [1.536, 2.66, 7.865], [-3.074, 5.322, 9.764], [-1.555, 2.655, 9.729], [4.61, 2.67, 9.764], [-0.002, 5.339, 9.769], [1.546, 2.659, 9.768], [-3.069, 3.543, 10.372], [-1.549, 6.23, 10.376], [-0.013, 3.546, 10.326], [-4.609, 6.203, 10.375], [3.072, 3.564, 10.371], [-0.236, 3.413, 12.254], [-1.487, 6.568, 12.346], [-3.104, 3.393, 12.377], [-4.293, 6.096, 12.344], [2.939, 3.603, 12.377], [-0.067, 6.487, 14.556], [2.523, 2.012, 14.563], [-1.188, 2.859, 14.562], [1.123, 4.186, 14.233], [0.181, 0.72, 14.252], [-2.358, 5.11, 14.247], [0.669, 2.453, 16.695], [-1.875, 6.888, 16.706], [-2.922, 3.342, 16.713], [2.98, 3.775, 16.713], [-4.191, 5.575, 16.705], [-0.612, 4.665, 16.695], [-1.116, 2.897, 18.946], [2.463, 2.002, 18.944], [-0.095, 6.445, 18.946], [-2.403, 5.114, 18.934], [1.191, 4.229, 18.929], [0.156, 0.67, 18.932], [-0.616, 4.653, 21.17], [2.987, 3.798, 21.157], [-4.196, 5.562, 21.172], [-2.934, 3.338, 21.177], [0.688, 2.455, 21.177], [-1.884, 6.888, 21.156]]}}, {"contact_face": "(110)", "contact_strains_percent": [5.8, -0.6], "area_angstrom2": 24.6, "formula": "C27Ga16Nb5Si27", "electron_barrier_eV": 1.83, "hole_barrier_eV": 1.08, "interface_energy_J_per_m2": 1.69, "rough_electron_barrier_at_the_opposite_face_eV": 0.44, "k_mesh": [6, 6, 1], "largest_force_eV_per_angstrom": 0.049, "relaxation_settled": true, "thickest_mixed_layer_angstrom": 0.0, "contact_atoms": 21, "contact_atoms_over_3.6_angstrom_from_the_semiconductors": 14, "structure_from_the_learned_potential": {"lattice_angstrom": [[4.615, 2.664, 0.0], [-4.615, 2.664, 0.0], [2.076, 1.116, 37.208]], "species": ["Ga", "Nb", "Ga", "Ga", "Ga", "Nb", "Si", "Si", "Si", "C", "C", "C", "Si", "Si", "Si", "C", "C", "C", "Si", "Si", "Si", "C", "C", "C", "Si", "Si", "Si", "C", "C", "C", "Si", "Si", "Si", "C", "C", "C", "Si", "Si", "Si", "C", "C", "C", "Si", "Si", "Si", "C", "C", "C", "Si", "Si", "Si", "C", "C", "C", "Si", "Si", "Si", "C", "C", "C", "Ga", "Ga", "Ga", "Ga", "Nb", "Ga", "Ga", "Ga", "Nb", "Ga", "Ga", "Ga", "Nb", "Ga", "Ga"], "cartesian_positions_angstrom": [[1.519, 0.914, -15.054], [-0.802, 2.233, -15.053], [3.827, 2.235, -13.381], [1.53, 3.575, -13.372], [-0.788, 2.256, -12.48], [1.534, 0.899, -12.395], [-1.516, 4.448, -10.432], [1.544, 4.421, -10.429], [-0.003, 1.781, -10.275], [-3.06, 3.545, -9.809], [3.064, 3.539, -9.751], [0.008, 3.575, -9.75], [-3.069, 3.549, -7.885], [3.069, 3.546, -7.863], [0.003, 3.564, -7.862], [-1.539, 2.665, -7.259], [1.535, 2.658, -7.253], [0.005, 0.008, -7.253], [-1.539, 2.666, -5.353], [0.003, 0.003, -5.35], [1.538, 2.661, -5.35], [1.54, 0.887, -4.721], [-1.539, 0.888, -4.726], [0.0, 3.553, -4.726], [1.538, 0.888, -2.831], [-1.538, 0.888, -2.831], [0.0, 3.553, -2.831], [0.0, 1.776, -2.204], [1.538, 4.441, -2.204], [-1.538, 4.441, -2.204], [0.0, 1.776, -0.317], [1.538, 4.441, -0.317], [-1.538, 4.441, -0.317], [-1.538, 2.664, 0.307], [0.0, 0.0, 0.307], [1.538, 2.664, 0.307], [-1.538, 2.664, 2.2], [0.0, 0.0, 2.2], [1.538, 2.664, 2.2], [0.0, 1.776, 2.831], [1.538, 4.441, 2.831], [-1.538, 4.441, 2.831], [-0.001, 1.776, 4.724], [1.538, 4.437, 4.724], [-1.537, 4.44, 4.724], [1.538, 0.887, 5.342], [-1.538, 0.886, 5.349], [0.0, 3.55, 5.352], [1.538, 0.889, 7.235], [-1.539, 0.885, 7.245], [0.002, 3.55, 7.25], [-1.547, 2.664, 7.854], [0.006, 0.002, 7.862], [1.542, 2.657, 7.87], [-1.556, 2.66, 9.753], [-4.603, 2.663, 9.767], [1.542, 2.65, 9.786], [-0.006, 3.542, 10.32], [-1.534, 0.89, 10.35], [-3.076, 3.542, 10.423], [-0.239, 3.4, 12.262], [-1.209, 0.938, 12.312], [1.535, 1.025, 12.532], [1.439, 3.596, 14.18], [-1.028, 4.687, 14.374], [-0.998, 2.056, 15.532], [-3.336, 3.41, 15.473], [-1.013, 4.706, 16.97], [1.277, 3.346, 16.919], [-3.334, 3.352, 18.222], [-1.031, 2.021, 18.228], [1.284, 3.36, 19.546], [-1.031, 4.683, 19.557], [-1.027, 2.019, 20.973], [-3.336, 3.348, 20.968]]}, "structure_relaxed_in_r2scan": {"lattice_angstrom": [[4.615, 2.664, 0.0], [-4.615, 2.664, 0.0], [2.047, 1.075, 37.206]], "species": ["Ga", "Nb", "Ga", "Ga", "Ga", "Nb", "Si", "Si", "Si", "C", "C", "C", "Si", "Si", "Si", "C", "C", "C", "Si", "Si", "Si", "C", "C", "C", "Si", "Si", "Si", "C", "C", "C", "Si", "Si", "Si", "C", "C", "C", "Si", "Si", "Si", "C", "C", "C", "Si", "Si", "Si", "C", "C", "C", "Si", "Si", "Si", "C", "C", "C", "Si", "Si", "Si", "C", "C", "C", "Ga", "Ga", "Ga", "Ga", "Nb", "Ga", "Ga", "Ga", "Nb", "Ga", "Ga", "Ga", "Nb", "Ga", "Ga"], "cartesian_positions_angstrom": [[1.515, 0.913, -15.028], [-0.798, 2.231, -15.034], [3.77, 2.264, -13.405], [1.461, 3.595, -13.442], [-0.804, 2.242, -12.478], [1.527, 0.885, -12.359], [-1.502, 4.446, -10.435], [1.554, 4.409, -10.436], [-0.008, 1.784, -10.291], [-3.055, 3.542, -9.806], [3.075, 3.532, -9.744], [0.018, 3.567, -9.744], [-3.065, 3.548, -7.885], [3.072, 3.541, -7.862], [0.009, 3.565, -7.862], [-1.534, 2.664, -7.26], [1.538, 2.656, -7.25], [0.009, 0.007, -7.25], [-1.538, 2.665, -5.353], [0.005, 0.002, -5.35], [1.54, 2.66, -5.35], [1.541, 0.887, -4.723], [-1.537, 0.888, -4.728], [0.002, 3.552, -4.728], [1.538, 0.888, -2.831], [-1.538, 0.888, -2.831], [0.0, 3.553, -2.831], [0.0, 1.776, -2.204], [1.538, 4.441, -2.204], [-1.538, 4.441, -2.204], [0.0, 1.776, -0.317], [1.538, 4.441, -0.317], [-1.538, 4.441, -0.317], [-1.538, 2.664, 0.307], [0.0, 0.0, 0.307], [1.538, 2.664, 0.307], [-1.538, 2.664, 2.2], [0.0, 0.0, 2.2], [1.538, 2.664, 2.2], [0.0, 1.776, 2.831], [1.538, 4.441, 2.831], [-1.538, 4.441, 2.831], [0.002, 1.779, 4.725], [1.541, 4.443, 4.726], [-1.535, 4.443, 4.725], [1.541, 0.892, 5.342], [-1.536, 0.89, 5.347], [0.004, 3.555, 5.349], [1.543, 0.895, 7.235], [-1.534, 0.891, 7.244], [0.006, 3.556, 7.248], [-1.541, 2.671, 7.852], [0.011, 0.01, 7.856], [1.546, 2.664, 7.87], [-1.544, 2.67, 9.751], [-4.599, 2.676, 9.759], [1.548, 2.664, 9.786], [0.001, 3.56, 10.322], [-1.527, 0.901, 10.353], [-3.069, 3.552, 10.418], [-0.25, 3.446, 12.258], [-1.162, 0.906, 12.308], [1.546, 1.097, 12.498], [1.416, 3.588, 14.17], [-1.067, 4.673, 14.392], [-1.014, 2.031, 15.484], [-3.36, 3.388, 15.429], [-1.022, 4.703, 16.979], [1.258, 3.319, 16.89], [-3.355, 3.326, 18.208], [-1.059, 1.994, 18.199], [1.265, 3.339, 19.528], [-1.061, 4.641, 19.577], [-1.056, 1.981, 20.946], [-3.366, 3.317, 20.963]]}}], "notes_on_the_results": {"notes": ["the search could add or remove atoms at the chemical potentials given, as if from a reservoir, and the interface energy includes what that gained; had the two crystals been their only source, with pure elements left over, the same cells would give 1.67 J/m², or less if those elements reacted in turn"]}, "run_times": ["structure search with the learned potential PET-MAD, 2 runs (75 to 130 atoms): 395 to 532 s each on 16 vCPUs (AMD EPYC, Intel Xeon).", "r²SCAN relaxation in our DFT code, 2 runs (75 to 130 atoms): 77 to 184 s each on 16 vCPUs (AMD EPYC).", "r²SCAN single point in our DFT code (130 atoms): 449 s on 16 vCPUs (Intel Xeon).", "r²SCAN single point in our DFT code (75 atoms): 81 s on 16 vCPUs (Intel Xeon)."]}